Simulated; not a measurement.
{"formula": "La2Co15Al2", "space_group": "R-3m", "property": "magnetic ground state among collinear orders", "method": {"name": "r²SCAN", "program": "dft", "known_error": "On metals of V to Ni other than oxides and halides in our tests, it told rightly whether a magnet has a net moment or is an antiferromagnet in 82 of 96, made strong magnets' net moments 14% too large on average, and gave moments to 13 of 22 that have no magnetic order. Its competing phases and elements may have used any of our builds. Put on one zero, their energies agreed within 0.13 meV per atom in nine of ten, but about one magnetic run in fifty ended in another state."}, "notes": ["The moments are spins alone, and a site's is that within a sphere whose radius is about 0.4 of its atom's shortest bond.", "A label such as Co1 counts that element's sites, in the structure's order.", "Moments that are too large can reverse the polarisation's sign, as they do in iron.", "r²SCAN puts the magnetic metals Cr, Fe and Co too low in energy beside many of their compounds, so one that has been made can seem unstable, most of all where that element is among its competing phases.", "In our tests r²SCAN made most magnetic metals' net moments too large, a few by over half. A weak moment can be several times too large, and even a large one may not be real."], "caution": "Some of these results are doubtful; see the notes after them.", "structure": {"cell": {"a": 8.421, "c": 12.438}, "sites": [["La", "6c", 0, 0, 0.3544], ["Co", "9d", 0.5, 0, 0.5], ["Co", "18f", 0.2795, 0, 0], ["Co", "18h", 0.1651, 0.8349, 0.1821], ["Al", "6c", 0, 0, 0.1037]], "relaxed_in": "r²SCAN", "starting_structure": "a calculated one from the Alexandria database"}, "values": {"magnetic_order": "ferromagnetic", "kind_of_order_is_decided_in_this_method": true, "net_moment_μB_per_formula_unit": 23.26, "magnetisation_T": 1.06, "site_moments_μB": {"La": -0.24, "Co1": 1.76, "Co2": 1.83, "Co3": 1.74, "Al": -0.08}, "spin_polarisation_at_fermi_level_percent": -47, "list_of_orders": [{"order": "parallel spins", "energy_meV_per_magnetic_atom": 0}, {"order": "spins opposed in none of the Co2–Co2 pairs at 2.35 Å, half of the Co1–Co2 pairs at 2.42 Å and none of the Co1–Co3 pairs at 2.43 Å", "energy_meV_per_magnetic_atom": 119}, {"order": "spins opposed in none of the Co2–Co2 pairs at 2.35 Å, none of the Co1–Co2 pairs at 2.42 Å and all of the Co1–Co3 pairs at 2.43 Å", "energy_meV_per_magnetic_atom": 162}, {"order": "spins opposed in all of the Co2–Co2 pairs at 2.35 Å, half of the Co1–Co2 pairs at 2.42 Å and none of the Co1–Co3 pairs at 2.43 Å", "energy_meV_per_magnetic_atom": 188}]}, "ground_state": {"method": "r²SCAN", "program": "dft", "energy_above_hull_meV_per_atom": 74}, "notes_on_the_results": {"notes": ["By their coarse meshes of k-points, the list's energies can be several meV off.", "The polarisation is averaged over about 0.1 eV, and is negative since it favours the minority spin.", "This is the lowest state found from 13 collinear starts. The list's distances and energies, per Co, are from rougher runs with fewer k-points, on the structure relaxed from parallel spins. With the two compared states relaxed and with the full k-points, the best other state lies 107 meV per Co higher. The list leaves out further states, from +192 up."]}}